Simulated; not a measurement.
{"formula": "Hf2BSe", "space_group": "R-3m", "property": "plasma frequency and Fermi velocity", "method": {"name": "r²SCAN", "program": "The DFT code and BoltzTraP2 26.3.1", "known_error": "In our tests on 28 metals, its plasma frequencies missed the measured ones by 13% in the median and were mostly too high, most of all in the magnets Fe and FeSn, at 1.7 and 2.6 times the measured."}, "notes": ["BoltzTraP2 interpolated the bands from 319 irreducible k-points. The sums over the Fermi surface are at 300 K, without spin–orbit coupling. The plasma frequency is Drude's, unscreened. All electrons are taken to have one mean free path λ, which isn't calculated. Correlations that make electrons heavier are left out."], "values": {"plasma_frequency_eV": 4.61, "rms_fermi_velocity_1e5_m_per_s": 6.87, "resistivity_times_mean_free_path_1e-16_ohm_m2": 15.9, "lowest_plasma_frequency_eV": 1.86, "highest_plasma_frequency_eV": 5.49, "resistivity_times_mean_free_path_along_best_axis_1e-16_ohm_m2": 11.3, "resistivity_times_mean_free_path_along_worst_axis_1e-16_ohm_m2": 93.7}, "structure": {"cell": {"a": 3.54, "c": 18.785}, "sites": [["Hf", "6c", 0, 0, 0.268], ["B", "3a", 0, 0, 0], ["Se", "3b", 0, 0, 0.5]], "relaxed_in": "r²SCAN", "starting_structure": "a calculated one from the Alexandria database"}, "ground_state": {"method": "r²SCAN", "program": "dft", "energy_above_hull_meV_per_atom": 55, "magnetic_order": "none"}, "notes_on_the_results": {"notes": ["The plasma frequency is 5.49 eV in the ab plane and 1.86 along c, with a root mean square of 4.61. On their own k-mesh, these sums have 0.29 states per eV and atom at the Fermi level.", "The resistivity times λ is 11.3 × 10⁻¹⁶ Ω m² in the ab plane and 93.7 along c, with a harmonic mean of 15.9.", "The remaining notes are on the crystal's structure and ground state.", "The crystal lies 55 meV per atom above another structure of this formula, one from our own calculations in space group P6_3/mmc."]}, "run_times": {"this_property": ["r²SCAN single point with band energies, 3 runs (4 atoms, 784 k-points): from 15 s (bands at 132 k-points) to 20 s (bands at 319 k-points) on 4 vCPUs (AMD EPYC), summing to 52 s.", "BoltzTraP2, band interpolation and Boltzmann transport, 2 runs (4 atoms, 3 bands): 6 s (132 irreducible k-points) and 6 s (319 irreducible k-points) on 4 vCPUs (AMD EPYC).", "Together these used 4.3 vCPU-minutes."]}}